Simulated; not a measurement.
{"formula": "Ba9Sc2Si6O24", "space_group": "R-3", "property": "electric field gradients and quadrupole couplings", "method": {"name": "r²SCAN", "program": "dft", "known_error": "In our tests on 74 crystals, 83 quadrupole couplings of various elements lay typically 10% from the measured ones, and within 25% four times in five, though small ones can be far off."}, "notes": ["The gradients are for atoms at rest. Vzz is the tensor's principal value of largest size. A coupling is the size of eQVzz/h, for the isotope's tabulated quadrupole moment Q (Stone, IAEA, INDC(NDS)-0833, 2021). A site's number counts its element's sites in the structure's order.", "The remaining notes are on the crystal's structure and ground state.", "The gap in r²SCAN is typically 20 to 30% too narrow, by our tests."], "caution": "Some of these results are doubtful; see the notes after them.", "values": {"sites": {"Ba1": {"Vzz_1e21_V_per_m2": -10.4, "asymmetry": 0.0, "isotope": "137Ba", "quadrupole_coupling_size_MHz": 59.2, "highest_NQR_line_MHz": 29.6}, "Ba2": {"Vzz_1e21_V_per_m2": -0.71, "asymmetry": 0.0, "isotope": "137Ba", "quadrupole_coupling_size_MHz": 4.03, "highest_NQR_line_MHz": 2.02}, "Ba3": {"Vzz_1e21_V_per_m2": 8.74, "asymmetry": 0.92, "isotope": "137Ba", "quadrupole_coupling_size_MHz": 49.8, "highest_NQR_line_MHz": 28.2}, "Sc": {"Vzz_1e21_V_per_m2": -0.24, "asymmetry": 0.0, "Vzz_axis": "along c", "isotope": "45Sc", "quadrupole_coupling_size_MHz": 1.3, "highest_NQR_line_MHz": 0.278}, "Si": {"Vzz_1e21_V_per_m2": -3.19, "asymmetry": 0.45}, "O1": {"Vzz_1e21_V_per_m2": 3.57, "asymmetry": 0.4, "isotope": "17O", "quadrupole_coupling_size_MHz": 2.21, "highest_NQR_line_MHz": 0.645}, "O2": {"Vzz_1e21_V_per_m2": 4.17, "asymmetry": 0.07, "isotope": "17O", "quadrupole_coupling_size_MHz": 2.58, "highest_NQR_line_MHz": 0.774}, "O3": {"Vzz_1e21_V_per_m2": 4.45, "asymmetry": 0.07, "isotope": "17O", "quadrupole_coupling_size_MHz": 2.75, "highest_NQR_line_MHz": 0.825}, "O4": {"Vzz_1e21_V_per_m2": 3.31, "asymmetry": 0.51, "isotope": "17O", "quadrupole_coupling_size_MHz": 2.05, "highest_NQR_line_MHz": 0.588}}}, "structure": {"cell": {"a": 9.882, "c": 21.979}, "sites": [["Ba", "3a", 0, 0, 0], ["Ba", "6c", 0, 0, 0.3364], ["Ba", "18f", 0.0043, 0.3103, 0.5579], ["Sc", "6c", 0, 0, 0.1646], ["Si", "18f", 0.0054, 0.359, 0.4095], ["O", "18f", 0.0046, 0.1986, 0.4263], ["O", "18f", 0.0094, 0.1774, 0.7812], ["O", "18f", 0.01, 0.8334, 0.8944], ["O", "18f", 0.0244, 0.41, 0.3394]], "relaxed_in": "r²SCAN", "starting_structure": "a calculated one from the Materials Project"}, "ground_state": {"method": "r²SCAN", "program": "dft", "energy_above_hull_meV_per_atom": 0, "magnetic_order": "none"}, "notes_on_the_results": {"notes": ["Where the asymmetry is near 1, Vzz's sign and axis say little."]}, "run_times": {"this_property": ["r²SCAN single point with electric field gradients (41 atoms, 4×4×4 k-mesh): 18 s on 16 vCPUs (AMD EPYC)."]}}